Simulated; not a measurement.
{"step": "Ru(CH3CH(CH2)CH3)Cl(CO)3* + H* → RuCl(CO)3* + CH3CH(CH3)CH3*", "abbreviations": {"CH3CH(CH2)CH3": "isobutyl, C4H9"}, "face": "RuAl(100)", "about": "Part of a network of reactions for the thermal atomic layer deposition of RuAl on itself. The slab was cut from the crystal at rev-vdW-DF2's lattice (a = 2.993 Å), and is 8.8 Å thick, with its lowest 57% of atoms held and Al outermost. In rev-vdW-DF2 it had the lowest surface energy of 8 endings of 5 low-index faces that aren't polar, each in its smallest cell, at chemical potentials midway between those of the film's equilibria with its two neighbouring solids. In rev-vdW-DF2's tests of this slab with Cl, CO and an adatom, a finer k-mesh than the energies' moved an energy of adsorption by up to 0.02 eV (0.9%), a wider cell (where the site was the same) by 0.02 eV (0.9%), and more held layers by 0.02 eV (1.2%), where the percentages are of those energies' mean size.", "method": "Plane-wave PAW DFT in our DFT code. rev-vdW-DF2 made the structures and vibrations, from starts that learned potentials proposed, and r²SCAN+rVV10, optB88-vdW and RPBE are single points on those structures. optB88-vdW is close kin to rev-vdW-DF2, so their agreement shows little, and RPBE has no dispersion, so it binds large fragments too weakly. A star marks what is adsorbed. Each fragment is alone in its cell on a clean face, where a film that grows is crowded and rough. Energies are electronic, with no zero-point energy unless they say so. The slab is Al72Ru54, with its lowest 72 atoms held, in a cell of 1.61 nm² by 30 Å, with a dipole correction. Its k-mesh is 2×2 shifted for structures and 3×3 for energies, which are extrapolated from a Gaussian smearing of 0.2 eV. Each energy had a search for lower electronic states. rev-vdW-DF2's also tested for a magnet, and the other methods have spin only where it found one. Wavenumbers are with the slab held still, so by the reduced mass the stretch of a bond to one of its atoms is too low, by up to about half where that atom is much the lighter. Reactants and products are each at their lowest found, and apart, from runs that aren't among those timed here. Atoms count as bonded within 1.22 times the sum of their covalent radii plus 0.1 Å, and hollows of different stacking aren't told apart.", "search": "The learned potential PET-MAD began 18 scans and 40 guesses with the bonds half made, and refined the lowest, which it also tried at 24 other places. Another learned potential climbed from 32 copies of the lowest tops. DFT tried 2 of the lowest paths, and a lower one may exist. Moves between sites and conformers are taken to be faster than the step. One calculator jumped between all these structures, which is the likely cause of any warning on its trajectory's energy.", "known_errors": ["Against 15 barriers of small molecules on Ru, Rh, Ir and NiAl, derived from measurements (three are those of functionals that match molecular beams, one of them RPBE), the mean absolute error was 0.41 eV (46% of the mean size) in rev-vdW-DF2, 0.50 (55%) in r²SCAN+rVV10, 0.35 (39%) in optB88-vdW and 0.16 (18%) in RPBE. On average rev-vdW-DF2 put the 7 from the gas 0.56 eV (77%) too low, the 5 splittings on the surface 0.29 eV (31%) too low and the 3 recombinations 0.28 eV (22%) too high. In rev-vdW-DF2, 29 differences between them of over 0.2 eV (0.87 on average) were 58% off, and 86% had the right sign. So rev-vdW-DF2 missed our pass mark (0.2 eV and 25%, with differences under 50% off and 85% right in sign). RPBE met it. Trends between faces are barely tested. No measured case had a halogen, a precursor or a large ligand, or was on Mo or a silicide.", "In all 26 whole reactions that were checked against tabulated enthalpies (of metal halides, carbonyls and RuO₄), all four methods put the way from the gaseous precursor to the film too far uphill, by a mean 1.6 to 1.9 eV a molecule (47% to 57% of the mean size). Their spread doesn't show this error, and how it's shared among the steps is unknown.", "A random 162 steps were searched again on PET-MAD alone, about three times as hard and from another seed. In rev-vdW-DF2 its top was over 0.1 eV lower (about 14% of a typical barrier) in 24, and that much higher in 11. Only 10 of the lower ones were converged saddles that lead to the products, and those were at most 0.5 eV lower.", "As a test of the program alone, VASP made r²SCAN+rVV10 single points on the same structures for 1099 steps of smaller fragments without spin. Its barriers differed from our DFT code's by a mean 0.004 eV (0.6% of their mean size), and by at most 0.03."], "outcome": "The top is a saddle that was converged on DFT's forces, with a negative curvature along its mode. DFT relaxations from its two sides gave the structures before and after it. Those could stop at 0.05 eV/Å, so either may be a shelf and no true minimum.", "top_above_the_reactants_eV": {"rev-vdW-DF2": 1.56, "r²SCAN+rVV10": 1.64, "optB88-vdW": 1.59, "RPBE": 1.58, "range": "0.08 eV, 5% of their mean size (0.08 eV without RPBE)"}, "reaction_energy_eV": {"rev-vdW-DF2": -0.94, "r²SCAN+rVV10": -1.08, "optB88-vdW": -0.75, "RPBE": -0.99, "range": "0.33 eV, 35% of their mean size (0.33 eV without RPBE)", "signs": "agree"}, "rates": {"about": "By transition-state theory, at kT/h over the highest in free energy of the top and the two sides, with no tunnelling, diffusion or count of equivalent paths. Where two fragments meet, a constant is per site, and is to be multiplied by both coverages. The adsorbate's atoms vibrate harmonically on a rigid slab, with imaginary modes and those under 50 cm⁻¹ raised to that, which understates the entropy of what is loosely bound.", "°C": [200, 300, 400], "forward": {"rev-vdW-DF2_zero_point_change_to_the_top_eV": -0.05, "rev-vdW-DF2_prefactor_over_the_top_at_300_°C_per_s": "1.5e+13", "log10_rate_constant_per_s": {"rev-vdW-DF2": [-3.0, -0.2, 1.9], "r²SCAN+rVV10": [-3.9, -0.8, 1.3], "optB88-vdW": [-3.3, -0.4, 1.7], "RPBE": [-3.2, -0.3, 1.8], "range": [0.9, 0.6, 0.6], "range_without_RPBE": [0.9, 0.6, 0.6]}}, "backward": {"rev-vdW-DF2_zero_point_change_to_the_top_eV": -0.14, "rev-vdW-DF2_prefactor_over_the_top_at_300_°C_per_s": "1.3e+12", "log10_rate_constant_per_s": {"rev-vdW-DF2": [-13.1, -8.6, -5.5], "r²SCAN+rVV10": [-15.4, -10.6, -7.1], "optB88-vdW": [-11.3, -7.2, -4.3], "RPBE": [-13.8, -9.3, -6.1], "range": [4.1, 3.4, 2.8], "range_without_RPBE": [4.1, 3.4, 2.8]}}}, "in_rev-vdW-DF2": {"apart": {"Ru(CH3CH(CH2)CH3)Cl(CO)3*": "Ru to 1 Al; O to 1 Al (×2); Cl to 1 Al", "H*": "H to 1 Al", "RuCl(CO)3*": "Ru to 3 Al and 1 Ru; C to 4 Al and 1 Ru; O to 2 Al; Cl to 1 Al", "CH3CH(CH3)CH3*": "no bond to the slab"}, "along_the_path": {"before": {"eV_against_the_top_on_the_structures_mesh": -0.84, "parting_Ru1–C2_Å": 2.21, "forming_C2–H22_Å": 2.61, "bonded": "Ru to 1 Al; C to 1 Al; O to 1 Al (×2); Cl to 1 Al; H to 1 Al"}, "top": {"eV_against_the_top_on_the_structures_mesh": 0.0, "parting_Ru1–C2_Å": 2.57, "forming_C2–H22_Å": 1.79, "bonded": "Ru to 1 Al; O to 1 Al (×2); Cl to 1 Al; H to 1 Al"}, "after": {"eV_against_the_top_on_the_structures_mesh": -2.08, "parting_Ru1–C2_Å": 4.33, "forming_C2–H22_Å": 1.11, "bonded": "Ru to 1 Al; O to 1 Al (×2); Cl to 1 Al"}}, "at_the_top": {"bonds_to_the_slab_Å": {"Ru1–Al(s)": [2.81], "O18–Al(s)": [1.99], "O20–Al(s)": [2.04], "Cl21–Al(s)": [2.3], "H22–Al(s)": [1.73]}, "own_bonds_Å": {"C2–C5": 1.5, "C5–C7": 1.54, "C5–C11": 1.53, "Ru1–C15": 1.94, "C15–O16": 1.16, "Ru1–C17": 1.81, "C17–O18": 1.23, "Ru1–C19": 1.83, "C19–O20": 1.21, "Ru1–Cl21": 2.73}, "bader_charge_e": -2.46, "bader_charges_e": {"Ru1": 0.53, "C2": -0.14, "C5": 0.08, "C7": 0.02, "C11": 0.03, "C15": 0.88, "O16": -1.12, "C17": 0.48, "O18": -1.33, "C19": 0.68, "O20": -1.32, "Cl21": -0.8}, "work_function_eV": {"clean": 3.39, "with_it": 4.12}, "largest_move_of_a_slab_atom_Å": 0.21, "wavenumbers_cm-1": "847i 29 33 44 46 57 66 83 97 101 108 123 135 143 159 196 221 225 234 243 282 321 349 362 383 411 433 455 478 507 536 551 582 597 803 853 896 931 946 949 1039 1066 1158 1162 1224 1264 1287 1328 1345 1372 1423 1433 1447 1453 1564 1643 1967 2904 2913 2935 2973 3000 3004 3017 3039 3219", "structure_Å": "Ru1 0.00 0.00 2.99; C2 1.65 -1.96 3.20; H3 0.99 -1.96 2.33; H4 2.47 -1.27 3.27; C5 1.46 -3.04 4.23; H6 0.51 -2.85 4.76; C7 1.32 -4.42 3.57; H8 1.11 -5.19 4.32; H9 0.48 -4.42 2.85; H10 2.24 -4.69 3.03; C11 2.60 -3.02 5.26; H12 3.56 -3.22 4.76; H13 2.45 -3.79 6.03; H14 2.67 -2.05 5.76; C15 0.02 -0.12 4.92; O16 0.10 -0.03 6.07; C17 1.42 0.96 2.39; O18 2.23 1.83 2.08; C19 -1.28 1.24 2.57; O20 -1.80 2.23 2.11; Cl21 -1.65 -2.12 2.50; H22 2.69 -2.51 1.85; Al(s) 0.39 0.00 0.21; Al(s) 2.50 2.07 0.13; Al(s) -1.72 2.12 0.07; Al(s) -1.69 -2.12 0.19; Al(s) 2.56 -2.17 0.16"}}, "notes": ["Whatever has over nine atoms other than H is in a wider cell than the rest. Each energy is taken against its own cell's clean slab."], "run_times": ["a search for a fragment's poses with the learned potential PET-MAD (147 atoms): 1,966 s on 16 vCPUs (Intel Xeon).", "a search for a step's saddles with the learned potential PET-MAD (148 atoms): 3,109 s on 16 vCPUs (AMD EPYC).", "rev-vdW-DF2 search for a saddle and its ends in our DFT code, with the learned potential PET-MAD choosing the steps, 2 runs (148 atoms): 1,635 to 2,382 s each on 16 vCPUs (AMD EPYC).", "rev-vdW-DF2 relaxation of a slab in our DFT code (126 atoms): 84 s on 16 vCPUs (AMD EPYC).", "rev-vdW-DF2 single point on a slab in our DFT code, with a search for lower electronic states, 3 runs (126 to 148 atoms): 59 to 1,227 s each on 16 vCPUs (AMD EPYC, Intel Xeon).", "r²SCAN+rVV10 single point on a slab in our DFT code, with a search for lower electronic states, 2 runs (126 to 148 atoms): 273 to 426 s each on 16 vCPUs (AMD EPYC).", "optB88-vdW single point on a slab in our DFT code, with a search for lower electronic states, 2 runs (126 to 148 atoms): 100 to 210 s each on 16 vCPUs (AMD EPYC, Intel Xeon).", "RPBE single point on a slab in our DFT code, with a search for lower electronic states, 2 runs (126 to 148 atoms): 68 to 78 s each on 16 vCPUs (AMD EPYC).", "searches for saddles and their ends with a learned potential, and not DFT (148 atoms): 32 s on one shared H100.", "rev-vdW-DF2 force constants of an adsorbate by finite differences in our DFT code, 4 runs (148 atoms): 979 to 1,918 s each on 16 vCPUs (AMD EPYC, Intel Xeon)."]}